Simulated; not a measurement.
{"material": "amorphous Y₂O₃", "defect": "C in place of Y", "method": "These results are calculated by density functional theory, in the hybrid HSE06 unless a key names another functional. The film is modelled by 6 periodic cells, with no surface, which were chosen from 12 for a low energy and a wide gap. First the learned potential PET-MAD-S 1.6 quenched them from the melt at about 600 K/ps, with springs to keep hot anions from pairing. r²SCAN then aged each by keeping whichever of over 100 local disturbances lowered it, and r²SCAN+rVV10 relaxed it to zero stress. Plain r²SCAN then relaxed its atoms once more. Each site is a random Y atom of a cell. The film only relaxes about the defect, and isn't melted or annealed with it, so an impurity that was there during growth may be bonded otherwise. Our plane-wave PAW DFT code relaxed each charge at fixed volume and spin, first in r²SCAN (500 eV) from distorted starts and from the neighbouring charges' structures, and then in HSE06 (450 eV) from the best of those, at the k-point (¼, ¼, ¼), with Γ too for the band edges. Spin–orbit coupling and zero-point motion are left out. Charged cells have Kumagai and Oba's correction, and vertical levels that of Gake et al., both in our own code, with the film's dielectric constants from perturbation theory in r²SCAN, at Γ in one to three of its cells.", "known_error": "In our tests, mostly on vacancies, H and main-group guests in oxides and nitrides, a site's thermodynamic level in HSE06 moved by 0.05 eV in VASP at the same structures (root mean square), by 0.2 in a cell four times as large, and by 0.2 with 60% more starts, which moved a mean of six sites by 0.1. Most hardly moved, and a few by 1 eV or more. Those starts moved HSE06's vertical levels by 0.4 eV, and formation energies in both HSE06 and r²SCAN by 0.2, apart from two sites in Si₃N₄. Where we compared them, HSE06's gaps of such cells lay from about 1.5 eV under measured ones (SiO₂ and AlN) to about 1 over (Nb₂O₅), so whether a level near an edge is in a real film's gap isn't settled.", "check_against_measurements": "In HSE06, eleven vertical levels in amorphous oxides were 0.9 eV from measured absorption, photoemission and detrapping energies (root mean square), which misses our bar of 0.6, though an absorption also has the attraction that these leave out. The error in a change was 1.2 eV, against 2.1 for predicting none. HSE06's thermodynamic levels in two silicate glasses failed against redox potentials in melts: under 80% of pairs were in order, and changes were worse than predicting none. A melt compensates each charge and these cells don't, and the errors follow the defect's charge, by about 1 eV for each unit.", "definitions": "A level is the Fermi level at which two relaxed charges are equal in energy, whatever barrier lies between them. A vertical level keeps the atoms of its first charge, and has no attraction between electron and hole. Each method's edges are its own highest filled and lowest empty levels of the same cell with nothing added. They can be tail states, and they and the film's own traps can lie on the miscoordinated atoms that a fast quench leaves. U is the level at which a charge gains an electron less that at which it loses one. It is given only at sites where every carrier is on or beside the defect, and the spin on the C changes in both steps with no bond between anions made or broken, so its mean needn't be the difference of the mean levels. A carrier counts as spread if under about half of it lies in a sphere of 15 atoms' volume. So small a cell can't hold a shallow, hydrogen-like state. A state with no unpaired electron is spin-restricted. Each method has its own state of each charge, which is the lowest that it found, except that one with a spread carrier has to be 0.7 eV lower to count, and one with a carrier trapped elsewhere 0.5 eV. Charges that weren't tried can be lower, as the film itself can trap further carriers. A bond is any contact within 0.45 Å of the covalent radii's sum that no third atom bridges at over 80°. Formation energies have the Fermi level at the method's own valence edge, and exchange atoms with graphite and hcp Y. They leave out what the glass itself gained, where undoing the defect shows a gain. If the C held all the change, its formal valence would be the charge plus 3. An atom's spin or share is that in its Voronoi cell.", "charges_tried": ["+1", "0", "−1"], "site": "6 of 6", "place_angstrom": [12.11, 10.28, 11.99], "bonds_of_the_Y_that_was_there_in_r2scan": "O at 2.19, O at 2.19, O at 2.21, O at 2.23, O at 2.25 Å", "the_host_cells_atoms_by_number_of_bonds_in_r2scan": {"O": {"3": 6, "4": 49, "5": 8}, "Y": {"5": 8, "6": 24, "7": 10}}, "structure_before_relaxing_made_from_the_r2scan_host": {"lattice_angstrom": [[11.605, -0.215, 0.183], [-0.215, 11.305, 0.391], [0.176, 0.379, 11.772]], "positions_angstrom": {"O1": [-0.41, 0.93, 12.12], "O2": [6.47, 3.55, 2.12], "O3": [4.42, 1.13, 8.62], "O4": [11.68, 0.71, 3.46], "O5": [8.88, 2.9, -0.3], "O6": [1.23, 11.81, 10.19], "O7": [3.0, 3.74, 3.3], "O8": [2.15, 9.4, 5.01], "O9": [9.16, 2.16, 5.66], "O10": [8.47, 10.74, 4.76], "O11": [7.64, 7.24, 1.96], "O12": [4.98, 7.55, 0.39], "O13": [8.04, 4.28, 8.83], "O14": [4.86, 3.92, 7.53], "O15": [8.66, 6.51, 5.47], "O16": [3.49, 5.86, 12.77], "O17": [0.85, 2.41, 6.83], "O18": [4.83, 4.09, 11.11], "O19": [11.3, 9.47, 8.98], "O20": [5.01, 6.1, 3.46], "O21": [5.11, 1.3, 1.24], "O22": [7.23, 9.46, 10.69], "O23": [4.6, -0.33, 10.94], "O24": [2.34, 4.78, 6.67], "O25": [6.36, 1.34, 4.34], "O26": [8.98, 1.95, 2.37], "O27": [11.36, -3.45, 5.2], "O28": [9.47, 0.13, 8.79], "O29": [1.27, 5.85, 9.19], "O30": [10.18, 9.02, 3.08], "O31": [7.47, 10.83, 1.96], "O32": [4.38, 6.94, 6.11], "O33": [2.37, 1.24, 0.44], "O34": [9.74, 6.92, 9.36], "O35": [5.02, 9.41, 8.68], "O36": [10.98, -0.19, 6.25], "O37": [11.0, 2.53, 9.35], "O38": [3.23, 0.76, 3.18], "O39": [2.44, 7.26, 3.02], "O40": [6.64, 6.77, 8.23], "O41": [6.85, 1.7, 10.5], "O42": [1.17, 6.44, 0.11], "O43": [11.4, 6.46, 3.01], "O44": [8.24, 9.14, 7.31], "O45": [4.02, 2.17, 5.59], "O46": [4.13, 6.34, 9.62], "O47": [10.5, 8.8, 11.59], "O48": [11.62, 3.65, 3.72], "O49": [10.12, 5.8, 12.34], "O50": [1.66, 9.56, 1.69], "O51": [8.98, 4.79, 3.36], "O52": [2.45, 3.23, 9.67], "O53": [2.2, -0.04, 7.03], "O54": [4.93, 9.97, 5.59], "O55": [4.92, 9.47, 2.63], "O56": [7.24, 1.13, 7.72], "O57": [1.97, 8.42, 8.15], "O58": [10.48, 4.89, 6.88], "O59": [6.31, 4.12, 5.04], "O60": [6.84, 8.33, 4.67], "O61": [0.95, 3.95, 12.55], "O62": [1.82, 8.77, -0.97], "O63": [6.85, 6.02, 11.0], "Y64": [6.01, 2.39, 6.48], "Y65": [0.63, 9.45, 6.77], "Y66": [9.24, 9.2, 9.6], "Y67": [9.89, -0.1, 2.38], "Y68": [11.25, 1.9, 5.21], "Y69": [2.97, 6.59, 7.81], "Y70": [7.95, 2.93, 3.99], "Y71": [4.27, 2.02, 10.8], "Y72": [4.12, 8.07, 4.18], "Y73": [10.21, 3.65, 1.7], "Y74": [6.04, 11.23, 9.72], "Y75": [6.54, 8.94, 1.12], "Y76": [1.57, 5.32, 2.31], "Y77": [12.02, 4.1, 8.07], "Y78": [7.13, 6.16, 3.88], "Y79": [2.92, 10.37, 9.27], "Y80": [4.12, 4.8, 5.22], "Y81": [8.73, 6.05, 7.61], "Y82": [3.48, 10.9, 1.71], "Y83": [4.79, 2.4, 3.14], "Y84": [0.05, 0.7, 8.11], "Y85": [0.46, 7.74, 9.99], "Y86": [3.21, 11.25, 5.59], "Y87": [0.73, 8.62, 3.51], "Y88": [3.0, 2.51, 7.56], "Y89": [2.8, 7.74, 0.74], "Y90": [7.24, 1.73, 0.84], "Y91": [6.44, 10.56, 4.01], "Y92": [8.85, 5.36, 10.76], "Y93": [1.61, 2.08, 2.36], "Y94": [0.57, 1.98, -0.86], "Y95": [9.12, 8.68, 5.16], "Y96": [5.59, 5.66, 12.82], "Y97": [9.82, 7.26, 1.63], "Y98": [5.84, 4.81, 9.26], "Y99": [2.65, 5.15, 10.88], "Y100": [10.55, 5.49, 4.78], "Y101": [6.04, 8.44, 6.84], "Y102": [8.75, 2.23, 9.43], "Y103": [8.59, 11.41, 6.92], "Y104": [5.78, 7.83, 10.08], "C105": [12.11, 10.28, 11.99]}}, "gap_in_hse06_ev": 5.1, "gap_in_r2scan_ev": 4.08, "levels": [{"charges": "+1/0", "above_valence_edge_in_hse06_ev": 4.12, "below_conduction_edge_in_hse06_ev": 0.98, "above_valence_edge_in_r2scan_ev": 3.23}, {"charges": "0/−1", "above_valence_edge_in_hse06_ev": 2.32, "below_conduction_edge_in_hse06_ev": 2.79, "above_valence_edge_in_r2scan_ev": 1.56}, {"charges": "+1/−1", "above_valence_edge_in_hse06_ev": 3.22, "below_conduction_edge_in_hse06_ev": 1.88, "above_valence_edge_in_r2scan_ev": 2.39}], "vertical_levels": [{"from_charge": "0", "to_charge": "+1", "above_valence_edge_in_hse06_ev": -0.26, "below_conduction_edge_in_hse06_ev": 5.37, "notes_on_hse06": ["Here it lies within the valence band."]}, {"from_charge": "0", "to_charge": "−1", "above_valence_edge_in_hse06_ev": 4.17, "below_conduction_edge_in_hse06_ev": 0.93}, {"from_charge": "−1", "to_charge": "0", "above_valence_edge_in_hse06_ev": 0.59, "below_conduction_edge_in_hse06_ev": 4.51}], "u_by_charge_in_hse06_ev": {"0": -1.8}, "states_in_hse06": [{"charge": "+1", "unpaired_electrons": 0, "lowest_of_the_charges_tried_at_fermi_levels": "below 3.22 eV", "formation_energy_in_r2scan_ev": 5.61, "correction_included_in_hse06_ev": -0.04, "bonds_of_the_added_C": "O at 1.27, O at 1.28, O at 1.29 Å", "unpaired_electrons_tried_in_either_method": [0], "starts": {"HSE06": 1, "r²SCAN": 9}, "largest_force_ev_per_angstrom": 0.032, "relaxed_positions_of_atoms_that_moved_over_0.15_angstrom": {"O1": [-0.25, 1.94, 12.87], "O4": [11.78, 0.5, 3.76], "O6": [0.81, 11.43, 10.96], "O17": [0.83, 2.37, 6.99], "O26": [8.84, 1.9, 2.44], "O33": [2.49, 1.38, 0.44], "O36": [10.97, -0.13, 6.45], "O37": [11.03, 2.45, 9.51], "O39": [2.44, 7.64, 2.78], "O42": [1.28, 6.65, -0.04], "O47": [10.26, 8.54, 11.47], "O50": [1.36, 9.95, 1.04], "O61": [1.17, 4.18, 12.49], "O62": [1.68, 9.12, -0.96], "Y73": [10.23, 3.45, 1.68], "Y79": [3.15, 10.31, 9.1], "Y84": [-0.01, 0.64, 8.27], "Y93": [1.44, 2.04, 2.38], "Y94": [0.65, 2.0, -0.68], "C105": [12.97, 10.23, 11.73]}}, {"charge": "0", "unpaired_electrons": 1, "carriers": "on or beside the defect", "formation_energy_in_r2scan_ev": 8.84, "bonds_of_the_added_C": "O at 1.23, O at 1.24 Å", "atoms_with_most_spin": [{"atom": "C105", "spin": 0.61}, {"atom": "O47", "spin": 0.14, "from_the_added_atom_angstrom": 1.2, "bonds": "C at 1.23, Y at 2.51, Y at 2.57 Å"}, {"atom": "O1", "spin": 0.13, "from_the_added_atom_angstrom": 1.2, "bonds": "C at 1.24, Y at 2.40, Y at 2.47 Å"}], "other_minima": [{"uncorrected_energy_over_this_in_hse06_ev": 0.16, "unpaired_electrons": 1}], "unpaired_electrons_tried_in_either_method": [1], "starts": {"HSE06": 2, "r²SCAN": 15}, "largest_force_ev_per_angstrom": 0.013, "relaxed_positions_of_atoms_that_moved_over_0.15_angstrom": {"O1": [-0.72, 0.47, 11.87], "O6": [1.26, 11.66, 10.14], "O7": [3.17, 3.73, 3.2], "O11": [7.91, 7.34, 1.94], "O14": [4.92, 3.84, 7.65], "O16": [3.03, 6.09, 12.65], "O18": [4.67, 4.11, 11.22], "O19": [11.07, 9.43, 8.93], "O20": [5.08, 6.21, 3.28], "O22": [7.07, 9.44, 10.6], "O24": [2.37, 4.72, 6.81], "O28": [9.33, 0.16, 8.72], "O29": [1.2, 5.83, 9.34], "O30": [10.35, 9.02, 3.17], "O34": [9.64, 7.01, 9.48], "O35": [5.08, 9.56, 8.51], "O37": [11.02, 2.4, 9.47], "O39": [2.4, 6.58, 4.11], "O42": [0.41, 7.83, 0.09], "O46": [4.09, 6.14, 9.5], "O47": [9.77, 9.62, 11.73], "O48": [11.74, 3.65, 3.81], "O50": [2.48, 8.97, 2.33], "O54": [4.91, 9.88, 5.45], "O55": [5.17, 9.5, 2.6], "O57": [1.6, 8.23, 7.95], "O59": [6.21, 4.12, 4.89], "O61": [0.93, 3.79, 12.53], "O62": [2.84, 8.14, -1.56], "O63": [6.67, 6.03, 11.11], "Y66": [8.94, 9.21, 9.34], "Y67": [9.88, -0.16, 2.54], "Y72": [4.04, 8.13, 4.04], "Y76": [1.64, 5.24, 2.65], "Y78": [7.21, 6.22, 3.76], "Y79": [2.95, 10.5, 9.34], "Y80": [4.01, 5.03, 5.07], "Y82": [3.59, 10.81, 1.76], "Y85": [0.35, 7.85, 9.73], "Y87": [0.79, 8.46, 3.65], "Y89": [2.61, 7.85, 0.48], "Y92": [8.7, 5.46, 10.91], "Y94": [0.74, 1.67, -0.86], "Y96": [5.33, 5.7, 12.84], "Y97": [10.18, 7.38, 1.53], "Y99": [2.65, 5.0, 10.79], "Y104": [5.35, 7.95, 10.09], "C105": [10.36, 10.69, 11.61]}}, {"charge": "−1", "unpaired_electrons": 0, "carriers": "on or beside the defect", "lowest_of_the_charges_tried_at_fermi_levels": "above 3.22 eV", "formation_energy_in_r2scan_ev": 10.4, "correction_included_in_hse06_ev": 0.23, "bonds_of_the_added_C": "O at 1.30, O at 1.30, Y at 2.87 Å", "other_minima": [{"uncorrected_energy_over_this_in_hse06_ev": 0.39, "unpaired_electrons": 0}], "unpaired_electrons_tried_in_either_method": [0, 2], "starts": {"HSE06": 2, "r²SCAN": 22}, "largest_force_ev_per_angstrom": 0.041, "relaxed_positions_of_atoms_that_moved_over_0.15_angstrom": {"O1": [-0.56, 0.42, 12.03], "O6": [1.49, 11.81, 9.98], "O7": [3.15, 3.72, 3.19], "O11": [7.92, 7.36, 1.95], "O13": [8.08, 4.39, 8.94], "O14": [4.86, 3.84, 7.67], "O16": [3.03, 6.06, 12.66], "O18": [4.65, 4.09, 11.21], "O19": [11.11, 9.43, 8.91], "O20": [5.08, 6.2, 3.28], "O22": [7.08, 9.43, 10.62], "O28": [9.24, 0.16, 8.69], "O30": [10.35, 9.0, 3.22], "O34": [9.66, 7.03, 9.51], "O35": [5.12, 9.55, 8.51], "O37": [10.98, 2.44, 9.48], "O39": [2.38, 6.57, 4.09], "O42": [0.46, 7.76, 0.08], "O46": [4.08, 6.14, 9.51], "O47": [9.92, 9.74, 11.66], "O48": [11.72, 3.65, 3.84], "O50": [2.47, 8.98, 2.32], "O54": [4.92, 9.86, 5.46], "O55": [5.16, 9.5, 2.61], "O56": [7.22, 1.3, 7.65], "O57": [1.7, 8.3, 7.98], "O59": [6.17, 4.09, 4.91], "O61": [0.9, 3.78, 12.54], "O62": [2.89, 8.16, -1.53], "O63": [6.65, 6.03, 11.11], "Y66": [8.99, 9.25, 9.43], "Y72": [4.04, 8.12, 4.05], "Y76": [1.61, 5.23, 2.64], "Y77": [12.0, 4.03, 8.2], "Y78": [7.22, 6.22, 3.75], "Y80": [3.98, 5.0, 5.09], "Y82": [3.6, 10.82, 1.74], "Y84": [-0.07, 0.59, 8.29], "Y85": [0.39, 7.87, 9.73], "Y87": [0.79, 8.43, 3.66], "Y89": [2.63, 7.83, 0.5], "Y92": [8.69, 5.49, 10.92], "Y94": [0.68, 1.58, -0.85], "Y96": [5.32, 5.68, 12.84], "Y97": [10.19, 7.48, 1.49], "Y99": [2.62, 4.98, 10.79], "Y104": [5.36, 7.94, 10.1], "C105": [10.54, 10.87, 11.5]}}]}